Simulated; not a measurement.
{"formula": "Ni5Pt7", "space_group": "Cmmm", "property": "plasma frequency and Fermi velocity", "method": {"name": "r²SCAN", "program": "The DFT code and BoltzTraP2 26.3.1", "known_error": "In our tests on 28 metals, its plasma frequencies missed the measured ones by 13% in the median and were mostly too high, most of all in the magnets Fe and FeSn, at 1.7 and 2.6 times the measured."}, "notes": ["BoltzTraP2 interpolated the bands from 1413 irreducible k-points. The sums over the Fermi surface are at 300 K, without spin–orbit coupling. The plasma frequency is Drude's, unscreened. All electrons are taken to have one mean free path λ, which isn't calculated. Correlations that make electrons heavier are left out.", "These are the figures of the magnetic order that is given, and can change much with that order.", "The remaining notes are on the crystal's structure and ground state.", "r²SCAN can give a metal moments that are too large, or that the real one lacks, and can choose the wrong order."], "values": {"plasma_frequency_eV": 4.5, "rms_fermi_velocity_1e5_m_per_s": 3.35, "resistivity_times_mean_free_path_1e-16_ohm_m2": 10.1, "lowest_plasma_frequency_eV": 4.13, "highest_plasma_frequency_eV": 5.0, "resistivity_times_mean_free_path_along_best_axis_1e-16_ohm_m2": 8.66, "resistivity_times_mean_free_path_along_worst_axis_1e-16_ohm_m2": 12.6, "spin_polarisation_of_current_percent": 33}, "structure": {"cell": {"a": 5.395, "b": 16.004, "c": 3.782}, "sites": [["Ni", "2a", 0, 0, 0], ["Ni", "4f", 0.25, 0.25, 0.5], ["Ni", "4i", 0, 0.1652, 0], ["Pt", "2b", 0.5, 0, 0], ["Pt", "4i", 0, 0.3217, 0], ["Pt", "8q", 0.2428, 0.0877, 0.5]], "relaxed_in": "r²SCAN", "starting_structure": "a calculated one from the Alexandria database"}, "ground_state": {"method": "r²SCAN", "program": "dft", "energy_above_hull_meV_per_atom": 48, "magnetic_order": "ferromagnetic"}, "notes_on_the_results": {"notes": ["The plasma frequency is 5.00 eV along a, 4.31 along c and 4.13 along b, with a root mean square of 4.50.", "The resistivity times λ is 8.66 × 10⁻¹⁶ Ω m² along a, 9.95 along c and 12.6 along b, with a harmonic mean of 10.1.", "The mean plasma frequency is 3.67 eV for the majority spin and 2.60 eV for the minority spin, which add in squares. In these sums the two spins have 0.20 and 0.74 states per eV and atom, with root-mean-square velocities of 5.87 and 2.18 × 10⁵ m/s. With one relaxation time, the current's spin polarisation is 33%, in favour of the majority spin."]}, "run_times": {"this_property": ["r²SCAN single point with band energies, 12 runs (12 atoms, 486 k-points, spin-polarised): from 23 s (bands at 85 k-points) to 2.3 min (bands at 320 k-points) on 16 vCPUs, summing to 8.6 min.", "BoltzTraP2, band interpolation and Boltzmann transport, 4 runs (12 atoms, 28 bands): from 20 s (513 irreducible k-points) to 31 s (1,413 irreducible k-points) on 4 vCPUs (Intel Xeon), summing to 95 s.", "Together these used 2.4 vCPU-hours."]}}